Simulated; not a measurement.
{"formula": "Ca2Sn", "space_group": "Pnma", "property": "point defect", "of": {"defect": "Y on Ca's site", "site": ["Ca", "4c", 0.1574, 0.25, 0.5715]}, "method": {"name": "r²SCAN supercell at one k-point, searched from several starting structures in PBEsol, corrected for its size, and set against HSE06's band edges", "program": "VASP 6.6.1, with our DFT code for the band edges and the permittivity, and pydefect 0.10.1 for the correction"}, "notes": ["Only the nearest neighbours are listed, so longer bonds may be left out."], "caution": "Some of these results are doubtful; see the notes after them.", "structure": {"cell": {"a": 7.926, "b": 5.067, "c": 9.532}, "sites": [["Ca", "4c", 0.0216, 0.25, 0.1839], ["Ca", "4c", 0.1574, 0.25, 0.5715], ["Sn", "4c", 0.2508, 0.25, 0.8921]], "relaxed_in": "r²SCAN", "starting_structure": "a calculated one from the Materials Project"}, "values": {"host_band_gap_eV": 0.39, "stable_charges": [1, 0], "further_charges_may_be_stable": true, "transition_levels": [{"charges": "+1/0", "above_valence_band_eV": 0.39, "below_conduction_band_eV": 0.01, "kind": "shallow donor"}], "formation_energy_with_fermi_level_at_valence_band_top_eV": {"+1": -0.02, "0": 0.36}, "formation_energy_with_fermi_level_in_mid_gap_eV": 0.17, "growth_for_these_energies": {"favours_the_defect": "most", "chemical_potentials_from_elements_at_0_K_eV": {"Y": -0.01, "Ca": 0.0}, "in_equilibrium_with": ["elemental Ca", "solid Y₅Sn₃ from the Materials Project"]}}, "ground_state": {"method": "r²SCAN", "program": "our DFT code", "energy_above_hull_meV_per_atom": 0, "magnetic_order": "none"}, "notes_on_the_results": {"notes": ["Charges from +1 to −1 were calculated, in a supercell of 48 atoms whose images lie 12.4 Å apart. There, at one mean-value k-point, away from Γ, VASP relaxed eleven defect structures with PBEsol, and then, with r²SCAN, the best at each charge that the defect held. A relaxation stops, often at its first step in the second functional, once it is predicted to gain under 4 meV more in the first or 8 meV in the second, and that gain is counted. One that runs out of steps may have up to 50 meV left. The size correction (after Kumagai and Oba) uses a static permittivity of 22 to 26 by axis, from our DFT code's perturbation theory with r²SCAN. That functional gives this crystal a direct gap of only 0.31 eV, so the permittivity is a rough one, from a coarse k-mesh that avoids the points of high symmetry. Of two sites it is on the one that is lowest at a charge of +1, by 0.20 eV in PBEsol. Its other charges were started only there, and on another site its levels may differ.", "Aligned by the mean electrostatic potential, HSE06's valence-band top lies 0.03 eV below r²SCAN's, and its conduction-band bottom 0.04 eV above r²SCAN's, whose gap is 0.32 eV with the supercell's settings. These values leave out spin–orbit coupling, which hardly changes the ground state's gap. Unless it is said below, a deep level stays put while those edges move, so its depth changes by that edge's shift.", "The level (+1/0) is shallow: no deeper state of its electron was found by a search that began in PBEsol, and a hydrogen-like model with a calculated band mass of 0.28 free-electron masses binds it by under 0.01 eV.", "At a charge of +1, it has 4 Sn at 3.06 to 3.12 Å and 7 Ca at 3.72 to 3.83 Å, where Ca had 4 Sn at 3.14 to 3.24 Å and 7 Ca at 3.72 to 3.81 Å.", "At a charge of −1 the extra electrons spread widely from each of the search's usual starting structures that settled in PBEsol, whose conduction band lies too low. So four distorted starting structures were relaxed again at a k-point where that band lies 0.32 eV higher. None gave a settled structure with those electrons localised in the gap. A DX centre isn't ruled out.", "With the Fermi level less than 0.02 eV above the valence-band top its energy is below zero, so it would form until it had pushed the Fermi level back.", "The remaining notes are on the crystal's structure and ground state.", "In r²SCAN, a gap as narrow as this crystal's is often half the real one, or less."], "on_the_method": {"known_error": "Twenty donors' levels were 0.15 eV from measured ones on average, but the seven deeper than 0.1 eV were 0.4 off and the worst 1.4; formation energies were 0.5 eV off for Schottky and Frenkel pairs, nearly all in halides, and a like calculation of neutral oxygen vacancies was 0.8 eV off."}}, "run_times": {"this_property": ["Our DFT code, r²SCAN single point (12 atoms, 45 k-points): 11 s on 4 vCPUs (AMD EPYC).", "Our DFT code, HSE06 single point with band energies (12 atoms, 54 k-points, bands at 3 k-points): 4.5 min on 16 vCPUs (AMD EPYC).", "Our DFT code, r²SCAN single point with band energies (12 atoms, 54 k-points, bands at 4 k-points): 12 s on 4 vCPUs (AMD EPYC).", "Our DFT code, r²SCAN DFPT permittivity and Born charges with their ground state (12 atoms, 45 k-points): 3.5 min on 16 vCPUs (AMD EPYC).", "Our DFT code, r²SCAN DFPT Γ-point phonons with their ground state (12 atoms, 45 k-points): 17 min on 16 vCPUs (AMD EPYC).", "pydefect, finite-size charge corrections, 10 runs: 2 s each on 4 vCPUs (AMD EPYC), summing to 20 s.", "Its runs, timed or not, include those on the perfect crystal, and any on an element, but not those behind its hull of competing phases."]}}